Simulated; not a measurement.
{"formula": "Sr2FeAl3O8", "space_group": "P2_1", "property": "effective masses", "method": {"name": "r²SCAN+U without spin–orbit coupling or phonons, as the bare bands' conductivity masses, averaged over each edge's carriers at 300 K", "program": "The DFT code and BoltzTraP2 26.3.1"}, "notes": ["A carrier's mass is the harmonic mean over directions.", "The distance to the next band is the least at one k-point, among the states within 0.1 eV of the edge.", "The moments are held in their order, which a real crystal may have lost at 300 K. Another order, even of nearly the same energy, can halve or double a heavy mass.", "Values are capped at 50 mₑ. A heavier mass is only rough, and the interpolation's noise can make it far too light.", "These masses can depend strongly on the U, and with the same U two codes differed by a quarter in one of our tests. Real carriers in such a crystal may hop as small polarons, which are left out.", "Coordinates of k are in the reciprocal axes of the conventional cell.", "The remaining notes are on the crystal's structure and ground state.", "In our tests on oxides, the gap in r²SCAN with a U missed measured ones by 0.5 eV on average, and was about as often too wide as too narrow.", "r²SCAN+U can choose the wrong magnetic order, or give one to a crystal that really has none."], "caution": "Some of these results are doubtful; see the notes after them.", "structure": {"cell": {"a": 5.251, "b": 8.865, "c": 8.473, "beta": 93.91}, "sites": [["Sr", "2a", 0.194, 0, 0.0315], ["Sr", "2a", 0.2528, 0.0095, 0.4869], ["Fe", "2a", 0.2941, 0.3362, 0.8093], ["Al", "2a", 0.1934, 0.6746, 0.3257], ["Al", "2a", 0.2166, 0.6808, 0.7104], ["Al", "2a", 0.2759, 0.3485, 0.205], ["O", "2a", 0.0503, 0.8009, 0.8318], ["O", "2a", 0.0933, 0.4981, 0.7323], ["O", "2a", 0.0995, 0.1588, 0.7888], ["O", "2a", 0.1118, 0.7296, 0.5155], ["O", "2a", 0.3414, 0.4977, 0.3378], ["O", "2a", 0.365, 0.4044, 0.0172], ["O", "2a", 0.3834, 0.8247, 0.268], ["O", "2a", 0.4471, 0.1833, 0.2643]], "relaxed_in": "r²SCAN+U (U = 2.5 eV on Fe)", "starting_structure": "a calculated one from the Materials Project"}, "values": {"electron_mass_mₑ": "over 50", "electron_masses_by_direction_mₑ": {"along a": "over 50", "along b": "over 50", "normal to the ab plane": "over 50"}, "electron_density_of_states_mass_mₑ": 27, "effective_density_of_conduction_states_at_300_K_per_cm3": 3.5e+21, "conduction_bottom_at": "zone-boundary point k = (0.5, 0, 0)", "distance_to_the_next_conduction_band_of_its_spin_eV": 0.11, "hole_mass_mₑ": 33, "hole_masses_by_direction_mₑ": {"at 15° from a": 21, "at 15° from the normal to the ab plane": 28, "along b": "over 50"}, "hole_density_of_states_mass_mₑ": 14, "effective_density_of_valence_states_at_300_K_per_cm3": 1.3e+21, "valence_top_at": "zone-boundary point k = (0.5, 0.5, −0.5)", "distance_to_the_next_valence_band_of_its_spin_eV": 0.03}, "ground_state": {"method": "r²SCAN+U", "program": "dft", "energy_above_hull_meV_per_atom": 22, "magnetic_order": "antiferromagnetic", "kind_of_order_is_decided_in_this_method": false}, "notes_on_the_results": {"notes": ["The conduction band comes within 0.02 eV of its bottom at the zone-boundary point k = (0.5, 0.5, −0.5) too.", "Electrons, whose edge lies at the zone-boundary point k = (0.5, 0, 0): 140 mₑ along a, 2000 along b and 2500 normal to the ab plane, with a harmonic mean of 370. Their band comes within 0.02 eV of that edge at the zone-boundary point k = (0.5, 0.5, −0.5), where the gap counts as direct. Their density-of-states mass, with all bands and valleys, is 27.0 mₑ. At the edge's own wavevector, the next band of its spin lies 0.14 eV higher. Among the states within 0.1 eV of the edge, that vertical distance falls to about 0.11 eV.", "Holes, whose edge lies at the zone-boundary point k = (0.5, 0.5, −0.5): 20.8 mₑ at 15° from a, 27.6 at 15° from the normal to the ab plane and 130 along b, with a harmonic mean of 32.6. Their density-of-states mass, with all bands and valleys, is 13.6 mₑ. At the edge's own wavevector, the next band of its spin lies 0.20 eV lower. Among the states within 0.1 eV of the edge, that vertical distance falls to about 0.03 eV.", "The remaining notes are on the crystal's structure and ground state.", "The magnetic order is undecided, since the lowest states are too close to rank with confidence.", "The gap depends on the order: in r²SCAN+U and on the same k-points, another state, with a net moment of 5.0 μB per formula unit, has a gap that is 0.11 eV narrower."], "on_the_method": {"known_error": "We have no test on magnets or on bands as narrow as its electrons' and holes', whose masses depend strongly on the functional and the U, and whose real carriers often hop as small polarons."}}, "run_times": {"this_property": ["r²SCAN+U single point with band energies, 4 runs (28 atoms, 108 k-points, spin-polarised): from 65 s (bands at 74 k-points) to 3.5 min (bands at 320 k-points) on 16 vCPUs (AMD EPYC), summing to 9.6 min.", "BoltzTraP2, band interpolation and Boltzmann transport (28 atoms, 16 bands, 157 irreducible k-points): 4 s on 4 vCPUs (AMD EPYC).", "Together these used 2.6 vCPU-hours."]}}